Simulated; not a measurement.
{"formula": "RbAg2PS4", "space_group": "I-42m", "property": "relaxed structure and formation energy", "method": {"name": "r²SCAN+rVV10", "program": "dft"}, "notes": ["A learned potential took the relaxation's first steps, and DFT finished it. No distortion of lower symmetry was looked for, except any that an order of spins or orbitals brings, so the crystal may be unstable against one.", "The hull is built from a list of measured and predicted phases of these elements, in the same method. Most of those were relaxed by a learned potential and then loosely by DFT, which in a few left the potential's cell as it was.", "In our tests the cohesive energies of 22 transition metals missed by 0.4 eV per atom on average, and a compound carries its elements' errors in proportion.", "The formation energy is relative to bcc Rb, fcc Ag, black P (measured enthalpies usually start from red P or else from white P, which lies higher) and orthorhombic S₈.", "r²SCAN+rVV10 puts Cu's and Ag's filled d levels too high, so such a compound's gap is typically 0.6 to 1.1 eV too narrow, and can close."], "caution": "Some of these results are doubtful; see the notes after them.", "structure": {"cell": {"a": 6.655, "c": 8.224}, "sites": [["Rb", "2a", 0, 0, 0], ["Ag", "4d", 0, 0.5, 0.25], ["P", "2b", 0, 0, 0.5], ["S", "8i", 0.1805, 0.1805, 0.3597]], "relaxed_in": "r²SCAN+rVV10", "before_relaxation": {"source": "a calculated one from the Alexandria database", "space_group": "I222", "cell": {"a": 6.503, "b": 7.283, "c": 8.487}, "sites": [["Rb", "2a", 0, 0, 0], ["Ag", "4j", 0, 0.5, 0.1841], ["P", "2c", 0, 0, 0.5], ["S", "8k", 0.1785, 0.1705, 0.3603]]}}, "values": {"formation_energy_eV_per_atom": -0.589, "energy_above_hull_meV_per_atom": 0, "cohesive_energy_eV_per_atom": 3.47, "band_gap_eV": 1.55, "gap_is_direct": false, "least_direct_gap_eV": 2.01, "density_g_per_cm3": 4.2, "volume_Å3_per_atom": 22.76, "magnetic_order": "none", "dimensions_of_bonding": 3, "is_polar": false, "nearest_neighbours_Å": {"P–S": 2.05, "Ag–S": 2.6, "Rb–S": 3.22}, "neighbours": {"Rb": "8 S (4 at 3.22 and 4 at 3.41 Å) [RbS₈ triangular dodecahedron]", "Ag": "4 S at 2.60 Å [AgS₄, with angles of 97 and 139°]", "P": "4 S at 2.05 Å", "S": "1 P at 2.05 Å, 2 Ag at 2.60 Å and 2 Rb at 3.22 and 3.41 Å"}, "shortest_distances_of_other_pairs_Å": {"Rb–Ag": 3.91}, "lowest_mixture_of_other_formulas": [{"formula": "Ag3PS4", "space_group": "Pmn2_1", "share_of_atoms": 0.5, "formation_energy_eV_per_atom": -0.252, "structure_is_from": "the Materials Project"}, {"formula": "Rb2AgPS4", "space_group": "P-1", "share_of_atoms": 0.5, "formation_energy_eV_per_atom": -0.897, "structure_is_from": "the Materials Project"}], "energy_above_that_mixture_meV_per_atom": -15}, "notes_on_the_results": {"notes": ["The crystal's relaxation moved far from the starting structure.", "The crystal's relaxation began in space group I222 with 8 atoms in the primitive cell, and ended within 0.03 Å of the higher symmetry of space group I-42m.", "Through its 4 S, Ag shares corners with 4 Ag (Ag–S–Ag 129°) and 4 P. Through its 4 S, P shares corners with 8 Ag. That count leaves out Rb.", "No other structure of this formula was found to lie lower.", "No moments survive from a start with parallel spins.", "The band gap is indirect, from the zone-boundary point k = (0, 0, 1) to Γ. The least direct gap lies at the zone-boundary point k = (0, 0, 1). Here k is in the reciprocal axes of the conventional cell."], "on_the_method": {"known_error": "On compounds with a large volume per atom in our tests, it missed measured formation enthalpies by 0.06 eV per atom and volumes by 1.7% on average. Its competing phases and elements may have used any of our builds. Put on one zero, their energies agreed within 0.13 meV per atom in nine of ten, but about one magnetic run in fifty ended in another state."}}, "run_times": {"relaxation_and_ground_state": ["The learned potential PET-MAD, first guess at the structure, which DFT may not use (8 atoms): 13 s on 4 vCPUs (Intel Xeon).", "r²SCAN+rVV10 single point (8 atoms, 4×4×4 k-mesh, spin-polarised): 11 s on 4 vCPUs (Intel Xeon).", "r²SCAN+rVV10 relaxation, 2 runs (8 atoms, 4×4×4 k-mesh): 15 s (2 steps) and 27 s (9 steps) on 4 vCPUs (AMD EPYC).", "r²SCAN+rVV10 relaxation (8 atoms, 192 k-points, 2 steps): 5 s on 16 vCPUs (AMD EPYC).", "r²SCAN+rVV10 single point with band energies, 2 runs (8 atoms, 4×4×4 k-mesh): 10 s (bands at 8 k-points) and 18 s (bands at 76 k-points) on 4 vCPUs (AMD EPYC).", "Together these used 7.6 vCPU-minutes."]}}